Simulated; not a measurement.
{"fragment": "SiH3SiH2", "formula": "Si2H5", "covered_by": "acac*, 3 in the cell, or 1.8 a nm²", "abbreviations": {"acac": "acetylacetonate, C5H7O2"}, "face": "Ru(10-15)", "about": "Part of a network of reactions for the thermal atomic layer deposition of Ru on itself. The slab was cut from the crystal at rev-vdW-DF2's lattice (a = 2.711, c = 4.276 Å), and is 7.2 Å thick, with its lowest 50% of atoms held. It has narrow (0001) terraces, between steps of both close-packed sorts. In rev-vdW-DF2's tests of this slab with Cl, CO and an adatom, a finer k-mesh than the energies' moved an energy of adsorption by up to 0.01 eV (0.6%), a wider cell (where the site was the same) by 0.01 eV (0.6%), and more held layers by 0.13 eV (7.0%), where the percentages are of those energies' mean size.", "method": "Plane-wave PAW DFT in our DFT code. rev-vdW-DF2 made the structures and vibrations, from starts that learned potentials proposed, and r²SCAN+rVV10, optB88-vdW and RPBE are single points on those structures. optB88-vdW is close kin to rev-vdW-DF2, so their agreement shows little. RPBE has no dispersion, so it binds large fragments too weakly, to the slab and to each other. A star marks what is adsorbed. Energies are electronic, with no zero-point energy unless they say so. PET-MAD ran with D3 dispersion. The slab is Ru100, with its lowest 50 atoms held, in a cell of 1.69 nm² by 25 Å, with a dipole correction. Its k-mesh is 2×2 shifted for structures and 2×2 shifted for energies, which are extrapolated from a Gaussian smearing of 0.2 eV. Each energy had a search for lower electronic states. rev-vdW-DF2's also tested for a magnet, and the other methods have spin only where it found one. In a bond or a structure the slab's atoms are marked (s) and the layer's (l), and z is from the slab's highest atom under the layer alone. Atoms count as bonded within 1.22 times the sum of their covalent radii plus 0.1 Å, and hollows of different stacking aren't told apart. Wavenumbers are with the slab held still, so by the reduced mass the stretch of a bond to one of its atoms is too low, by up to about half where that atom is much the lighter. The layer is held still too, so the stretch of a heavy atom's bond to one of its light atoms can be several times too low. The layer's copies are spectators, and whatever the equation names is added to them. Every structure has that same count, which stay whole on the slab but are arranged anew, and its energy is taken against the layer alone, as its own search arranged it, which needn't be the lowest way. What is added can squeeze the spectators into the rest of a small cell, which can cost more than on a wide face at this coverage. Only a metal atom that is added, bare or in a complex, may bond to spectators, and not if one of its ligands is their like. Any other bond to one counts as another species, and so as another step. Whether such a layer would form, or last at a process's temperature, isn't tested here.", "the_layer_alone_in_rev-vdW-DF2": {"copies_by_their_bonds": {"C to 1 Ru (×2); O to 1 Ru; O to 2 Ru": 1, "O to 2 Ru (×2)": 1, "C to 1 Ru (×2); O to 1 Ru (×2)": 1}}, "known_errors": ["Against 9 binding energies of H, O and small molecules on Ru, Rh and Ir, derived from measurements, the mean absolute error was 0.33 eV (29% of the mean size) in rev-vdW-DF2, 0.49 (43%) in r²SCAN+rVV10, 0.33 (29%) in optB88-vdW and 0.29 (25%) in RPBE. In rev-vdW-DF2, all of them were too strong. RPBE's error is mostly that of NH₃ and two alkanes, which it binds too weakly or not at all. In rev-vdW-DF2, 7 differences between them of over 0.2 eV (0.61 on average) were 25% off, and 100% had the right sign. So rev-vdW-DF2 missed our pass mark (0.2 eV and 25%, with differences under 50% off and 85% right in sign). Trends between faces are barely tested. No measured case had a halogen, a precursor or a large ligand, or was on Mo or a compound.", "That check is of clean faces. Among spectators only two values were checked, water's binding among O on Ru and CO's barrier to burning among O on Rh (with 0.44 of a layer, against the measured 0.5), and the mean absolute error was 0.18 eV (20% of the mean size) in rev-vdW-DF2, 0.33 (37%) in r²SCAN+rVV10, 0.18 (21%) in optB88-vdW and 0.27 (30%) in RPBE. These are too few for a pass.", "A lower arrangement may exist. A fragment that is no step's reactant has seldom had such a start.", "Of 161 random states and tops on covered faces, a search twice as long from another seed found one lower by over 0.1 eV for 29 (18%), by 1.12 eV at most, and only a higher one for 25. It found one for 1 of the 2 that had none.", "In 14 random cases with no spin in the narrower cells, VASP's r²SCAN+rVV10 gave the saddles' heights over their two ends within 0.008 eV of this program's on average (1.0% of their mean size), and 0.04 eV at worst."], "search": "The learned potential PET-MAD relaxed 66 starts, and then 32 changes to the lowest. Some were set aside, as it broke up (26 starts); it bonded to a spectator (6 starts). Another learned potential relaxed the lowest again. DFT relaxed 4 of the proposed structures.", "reaction": "2 SiH4(g) → SiH3SiH2* + 1.5 H2(g)", "its_energy_eV": {"covered": {"rev-vdW-DF2": -4.36, "r²SCAN+rVV10": -4.92, "optB88-vdW": -4.03, "RPBE": -3.19, "range": "1.73 eV, 42% of their mean size (0.89 eV without RPBE)", "signs": "agree"}}, "in_rev-vdW-DF2": {"bonded": "Si to 3 Ru (×2); H to 1 Ru (×3)", "bonds_to_the_slab_Å": {"Si1–Ru(s)": [2.33, 2.39, 2.44], "H3–Ru(s)": [1.74], "Si4–Ru(s)": [2.34, 2.35, 2.44], "H5–Ru(s)": [1.68], "H7–Ru(s)": [1.73]}, "own_bonds_Å": {"Si1–H2": 1.5, "Si1–H3": 1.73, "Si1–Si4": 2.92, "Si4–H5": 1.88, "Si4–H6": 1.5, "Si4–H7": 1.73}, "bader_charge_e": 0.48, "bader_charges_e": {"Si1": 1.33, "H2": -0.63, "H3": -0.44, "Si4": 1.56, "H5": -0.27, "H6": -0.63, "H7": -0.43}, "work_function_eV": {"the_layer_alone": 4.04, "with_it": 3.91}, "wavenumbers_cm-1": "189 192 213 255 340 361 365 402 451 489 514 573 590 686 1067 1087 1569 1581 1746 2089 2116", "to_the_nearest_spectators_Å": ["H5–H(l) 2.63", "Si1–C(l) 3.85", "Si4–O(l) 3.89"], "structure_Å": "Si1 0.00 0.00 1.10; H2 0.42 0.21 2.53; H3 -1.53 -0.63 1.60; Si4 -1.39 2.57 1.09; H5 -1.60 4.41 0.75; H6 -0.97 2.86 2.50; H7 -2.90 1.89 1.59; Ru(s) -0.57 1.39 -0.75; Ru(s) 0.70 -1.07 -0.84; Ru(s) -1.96 -0.88 -0.06; Ru(s) -1.95 3.86 -0.80; Ru(s) -3.26 1.49 -0.06; H(l) -1.26 6.80 1.79; C(l) 2.79 1.77 3.08; O(l) -4.71 4.44 1.87"}, "notes": ["So that value says nothing of the layer's effect, and isn't given."], "doubts": ["Some of these results are doubtful; see the notes after them."], "notes_on_the_results": {"doubts": ["In rev-vdW-DF2 1 of 4 starts of SiH3SiH2* didn't stay as they were. The lowest of those became SiH3* + SiH2*, 0.27 eV above the given state, which may be short-lived."]}, "run_times": ["a search for a fragment's layers with the learned potential PET-MAD (240 atoms): 7,437 s on 16 vCPUs (AMD EPYC).", "anneals by molecular dynamics, and relaxations with a learned potential, and not DFT (142 atoms): 126 s on one shared H100.", "relaxations with a learned potential, and not DFT, 2 runs (142 to 149 atoms): 3 to 4 s each on one shared H100.", "rev-vdW-DF2 relaxation of a slab in our DFT code, 8 runs (142 to 149 atoms): 330 to 2,287 s each on 16 vCPUs (AMD EPYC, Intel Xeon).", "rev-vdW-DF2 single point on a slab in our DFT code, with a search for lower electronic states, 4 runs (142 to 149 atoms): 78 to 1,016 s each on 16 vCPUs (AMD EPYC, Intel Xeon).", "a search for a fragment's poses with the learned potential PET-MAD (107 atoms): 365 s on 16 vCPUs (AMD EPYC).", "a search for a fragment's poses among spectators with the learned potential PET-MAD (149 atoms): 1,498 s on 16 vCPUs (Intel Xeon).", "r²SCAN+rVV10 single point on a slab in our DFT code, with a search for lower electronic states, 2 runs (142 to 149 atoms): 420 to 1,121 s each on 16 vCPUs (Intel Xeon).", "optB88-vdW single point on a slab in our DFT code, with a search for lower electronic states, 2 runs (142 to 149 atoms): 143 to 242 s each on 16 vCPUs (Intel Xeon).", "RPBE single point on a slab in our DFT code, with a search for lower electronic states, 2 runs (142 to 149 atoms): 55 to 64 s each on 16 vCPUs (AMD EPYC).", "rev-vdW-DF2 force constants of an adsorbate by finite differences in our DFT code, 2 runs (149 atoms): 706 to 911 s each on 16 vCPUs (AMD EPYC)."]}